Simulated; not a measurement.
{"formula": "Sr3Ag3Zn", "space_group": "C2/m", "property": "Bader charges", "method": {"name": "r²SCAN, with Bader's analysis of the density", "program": "our DFT code", "known_error": "In our tests on over 100 crystals, our DFT code's and VASP's mean charges of an element differed by 0.01 e in the median, and by about 0.3 e at most, in perchlorates, where our DFT code's match a calculation with all the electrons."}, "notes": ["Sites are numbered by element in the order of the structure's list, and are given only where an element's atoms differ by 0.05 e or more.", "A Bader charge is not an oxidation state: in a salt it's usually smaller, and in an alloy it also counts how the atoms share the space.", "Our own script averages the atoms' charges, and gives any maximum of the density on a bond between two like atoms of a non-metal or metalloid to those atoms.", "Electrons between the atoms, as in an electride, count as an atom's unless the density has a maximum there."], "structure": {"cell": {"a": 11.666, "b": 4.581, "c": 16.093, "beta": 110.61}, "sites": [["Sr", "4i", 0.0432, 0, 0.3909], ["Sr", "4i", 0.1019, 0, 0.9213], ["Sr", "4i", 0.2542, 0, 0.236], ["Ag", "4i", 0.3629, 0, 0.4572], ["Ag", "4i", 0.3935, 0, 0.9208], ["Ag", "4i", 0.4472, 0, 0.76], ["Zn", "4i", 0.2504, 0, 0.6021]], "relaxed_in": "r²SCAN", "starting_structure": "a calculated one from the Alexandria database"}, "values": {"mean_charges_e": {"Sr": 1.3, "Ag": -1.17, "Zn": -0.39}, "charges_of_unlike_sites_e": {"Ag1": -0.89, "Ag2": -1.3, "Ag3": -1.31}, "mean_basin_volumes_Å3": {"Sr": 22.7, "Ag": 36.4, "Zn": 23.9}}, "ground_state": {"method": "r²SCAN", "program": "our DFT code", "energy_above_hull_meV_per_atom": 7, "magnetic_order": "none"}, "run_times": {"this_property": ["Our DFT code, r²SCAN single point with Bader charges (14 atoms, 225 k-points): 22 s on 16 vCPUs (AMD EPYC)."]}}